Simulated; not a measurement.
{"formula": "Nb2AlC", "space_group": "P6_3/mmc", "property": "relaxed structure and ground state", "method": {"name": "PBE0", "program": "dft", "in_general": "The crystal is relaxed with density functional theory in a plane-wave PAW code, using PBE0, a hybrid functional with a quarter of exact exchange, with spin. DFT starts from a learned potential's guess (PET-MAD or PET-OMat) where that lies near the starting structure, and from the starting structure too where the guess goes far. A few collinear magnetic orders are tried wherever a moment survives, and the relaxation keeps the starting symmetry unless such an order lowers it. All this is at 0 K, for perfectly ordered crystals, without zero-point energy, spin–orbit coupling, a Hubbard U or long-range dispersion forces. Here r²SCAN relaxes each crystal first and searches its magnetic orders. PBE0 then relaxes it again on a coarser k-mesh, and its energy is corrected to the usual mesh by the change that r²SCAN shows between the two. In HSE06, where we tested it, that leaves an error of about 2 meV per atom in an insulator, and up to 20 in a metal. Where both functionals give a crystal no moments and a gap of over 0.15 eV, and r²SCAN shows that the coarser mesh displaces its structure, that is corrected in the same way."}, "notes": ["PBE0 began from r²SCAN's result, and ran on a coarser k-mesh. Its energy is corrected to the usual mesh by the change that r²SCAN shows between the two, which in a metal leaves it uncertain by 5 to 20 meV per atom."], "values": {"volume_Å3_per_atom": 14.47, "density_g_per_cm3": 6.45, "formation_energy_eV_per_atom": -0.683, "band_gap_eV": 0.0, "magnetic_order": "none"}, "structure": {"cell": {"a": 3.113, "c": 13.799}, "sites": [["Nb", "4f", "1/3", "2/3", 0.5872], ["Al", "2c", "1/3", "2/3", 0.25], ["C", "2a", 0, 0, 0]], "relaxed_in": "PBE0", "starting_structure": "a calculated one from the Materials Project", "before_relaxation": {"space_group": "P6_3/mmc", "cell": {"a": 3.123, "c": 13.938}, "sites": [["Nb", "4f", "1/3", "2/3", 0.5897], ["Al", "2c", "1/3", "2/3", 0.25], ["C", "2a", 0, 0, 0]]}}, "notes_on_the_results": {"notes": ["Relaxed Nb₂AlC: space group P6_3/mmc, 8 atoms in the primitive cell, 14.47 Å³ per atom, 6.45 g/cm³", "Neighbours: Nb has 3 C at 2.16 Å, 3 Al at 2.88 Å and 9 Nb (3 at 3.00 and 6 at 3.11 Å). Al has 6 Nb at 2.88 Å and 6 Al at 3.11 Å [anticuboctahedron]. C has 6 Nb at 2.16 Å [CNb₆ octahedron].", "Formation energy: −0.683 eV per atom, from bcc Nb (space group Im-3m), fcc Al (space group Fm-3m) and graphite (space group P6_3/mmc).", "Magnetism: no moments. No lower state with moments came from a search in r²SCAN, or from a start with high spins in PBE0.", "r²SCAN had relaxed the crystal to 14.55 Å³ per atom.", "Band gap (PBE0): none, so it is a metal."]}, "run_times": {"this_calculation": ["r²SCAN single point, 7 runs (8 atoms): from 5 s (363 k-points, light settings) to 13 s (1,024 k-points) on 4 vCPUs, summing to 61 s.", "r²SCAN relaxation (8 atoms, 432 k-points, 4 steps): 6 s on 4 vCPUs (AMD EPYC 9R45).", "PBE0 single point, 3 runs (8 atoms, 128 k-points): from 43 s to 58 s (spin-polarised) on 16 vCPUs (AMD EPYC), summing to 2.6 min.", "PBE0 relaxation (8 atoms, 128 k-points, 7 steps): 1.9 min on 16 vCPUs (Intel Xeon).", "Together these used 75 vCPU-minutes."]}}